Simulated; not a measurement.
{"formula": "Ni2TiGa", "space_group": "Fm-3m", "property": "relaxed structure and ground state", "method": {"name": "vdW-DF3-opt2", "program": "VASP 6.6.1", "in_general": "The crystal is relaxed with density functional theory in VASP, a plane-wave PAW code, using vdW-DF3-opt2, a nonlocal van der Waals functional, with spin. DFT starts from a learned potential's guess (PET-MAD or PET-OMat) where that lies near the starting structure, and from the starting structure too where the guess goes far. A few collinear magnetic orders are tried wherever a moment survives, and the relaxation keeps the starting symmetry unless such an order lowers it. All this is at 0 K, for perfectly ordered crystals, without zero-point energy, spin–orbit coupling or a Hubbard U. VASP gives the energies, forces and stresses, and our own optimiser moves the atoms and the cell, with the stress corrected for the finite cutoff."}, "values": {"volume_Å3_per_atom": 12.51, "density_g_per_cm3": 7.8, "formation_energy_eV_per_atom": -0.554, "band_gap_eV": 0.0, "magnetic_order": "none"}, "structure": {"cell": {"a": 5.85}, "sites": [["Ni", "8c", 0.25, 0.25, 0.25], ["Ti", "4a", 0, 0, 0], ["Ga", "4b", 0.5, 0.5, 0.5]], "relaxed_in": "vdW-DF3-opt2", "starting_structure": "a measured one from the Crystallography Open Database", "before_relaxation": {"space_group": "Fm-3m", "cell": {"a": 5.88}, "sites": [["Ni", "8c", 0.25, 0.25, 0.25], ["Ti", "4a", 0, 0, 0], ["Ga", "4b", 0.5, 0.5, 0.5]]}}, "measured": ["Measured at an unlisted temperature: a = 5.880 Å (Dopovidi Akademii Nauk Ukrains'koi RSR, page 1329, 1962; COD 1522461). The relaxed volume is 1.5% smaller."], "notes_on_the_results": {"notes": ["Relaxed Ni₂TiGa: space group Fm-3m, 4 atoms in the primitive cell, 12.51 Å³ per atom, 7.80 g/cm³", "Neighbours: Ni has 4 Ga at 2.53 Å, 4 Ti at 2.53 Å and 6 Ni at 2.92 Å. Ti has 8 Ni at 2.53 Å and 6 Ga at 2.92 Å. Ga has 8 Ni at 2.53 Å and 6 Ti at 2.92 Å.", "Formation energy: −0.554 eV per atom, from ferromagnetic fcc Ni (space group Fm-3m), ω-Ti (space group P6/mmm; vdW-DF3-opt2 puts this form 12 meV per atom lower than hcp Ti) and α-Ga (space group Cmce).", "Magnetism: no moments. No lower state came from starting with parallel or opposed spins.", "Band gap (vdW-DF3-opt2): none, so it is a metal. The density of states at the Fermi level, averaged over about 0.1 eV, is 0.90 per eV per atom."]}, "run_times": {"this_calculation": ["VASP, vdW-DF3-opt2 single point, 15 runs (light settings): from 26 s (4 atoms, 8×8×8 k-mesh, spin-polarised) to 3.2 min (8 atoms, 256 k-points, spin-polarised) on 16 vCPUs, summing to 19 min.", "The learned potential PET-OMat, finite-difference Hessian to precondition DFT's relaxation, 2 runs (4 atoms): 6 to 7 s each on 4 vCPUs (Intel Xeon).", "VASP, vdW-DF3-opt2 relaxation, 2 runs (4 atoms, 3 steps): 65 s (7×7×7 k-mesh) and 2.4 min (13×13×13 k-mesh) on 16 vCPUs (Intel Xeon).", "VASP, vdW-DF3-opt2 single point with band energies (4 atoms, 1,024 k-points, bands at 96 k-points): 48 s on 16 vCPUs (Intel Xeon).", "Together these used 6.2 vCPU-hours."]}}